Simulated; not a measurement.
{"formula": "LiRuPdSi", "space_group": "F-43m", "property": "orbital make-up of the electronic states", "method": {"name": "r²SCAN, with Löwdin's projections of the states", "program": "our DFT code", "known_error": "In our tests on 61 crystals, our DFT code and VASP agreed within 0.05 eV on a centre and 1 point on a share nine times in ten, but another choice of orbitals often changes a share by 10 to 60% of itself, and typically moves a centre by 0.1 eV, or by 0.3 for an early metal's d and 0.7 for a metal's p."}, "notes": ["Our DFT code projects the states on free atoms' orbitals, made orthogonal by Löwdin's method, and our own script averages over energy, so counts and shares are approximate.", "A shell's centre is the mean energy of the middle 80% of its filled states, over all its element's atoms, and its marks are the means around their 10% and 90% points. Its count includes its share of the bonds, so a formally empty shell has one too.", "Energies are from the Fermi level, and states are counted down to −12 eV, or −17 for Si 3p. A shell may have gaps between its marks, so its centre is a mean and needn't be a level. Weight in a distant band can pull a mark far out, and the centre too.", "Densities of states are of both spins, and are converged to about 5%, except beside narrow peaks and in dips. Those at the Fermi level are averaged over about 0.1 eV, so beside a steep edge they take in its tail.", "The rest of the states lies in shells that aren't named, such as most elements' outer s, or in no orbital, as between the atoms. Most metals' empty p shells aren't projected on, so their neighbours' counts and shares take in part of that weight."], "structure": {"cell": {"a": 5.794}, "sites": [["Li", "4a", 0, 0, 0], ["Ru", "4c", 0.25, 0.25, 0.25], ["Pd", "4d", 0.75, 0.75, 0.75], ["Si", "4b", 0.5, 0.5, 0.5]], "relaxed_in": "r²SCAN", "starting_structure": "a calculated one from the Alexandria database"}, "values": {"filled_shells": {"Ru 4d": {"electrons_per_atom": 7.7, "centre_eV": -2.11, "lower_mark_eV": -5.0, "upper_mark_eV": -0.6}, "Pd 4d": {"electrons_per_atom": 9.3, "centre_eV": -3.95, "lower_mark_eV": -5.6, "upper_mark_eV": -1.8}, "Si 3p": {"electrons_per_atom": 2.8, "centre_eV": -4.19, "lower_mark_eV": -6.0, "upper_mark_eV": -1.6}}, "states_at_the_fermi_level_per_eV_per_atom": 0.28, "mean_states_per_eV_per_atom_in_ranges_from_the_fermi_level": {"−1.5 to 0 eV": 0.84, "−0.3 to 0 eV": 0.33, "0 to 0.3 eV": 0.25, "0 to 1.5 eV": 0.24}, "shares_at_the_fermi_level_percent": {"Ru 4d": 59, "Si 3p": 13, "Pd 4d": 13, "the rest": 15}, "states_at_the_fermi_level_per_eV_per_atom_of_its_element": {"Ru 4d": 0.67, "Pd 4d": 0.14, "Si 3p": 0.14}}, "ground_state": {"method": "r²SCAN", "program": "our DFT code", "energy_above_hull_meV_per_atom": 0, "magnetic_order": "none"}, "notes_on_the_results": {"notes": ["Within 1.5 eV of the Fermi level the density of states, per eV and atom and averaged over about 0.1 eV, is highest (2.00) at −1.40 eV. It stays above half of that from −1.53 to −1.12 eV, which reaches beyond those 1.5 eV. Within 1.5 eV of the Fermi level it is lowest (0.13) at +0.60 eV."]}, "run_times": {"this_property": ["Our DFT code, r²SCAN single point with density of states (4 atoms, 11×11×11 k-mesh, 20×20×20 k-mesh for the density of states): 23 s on 4 vCPUs (Intel Xeon)."]}}